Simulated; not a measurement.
{"formula": "La2GeSi3", "space_group": "Imm2", "property": "electric field gradients and quadrupole couplings", "method": {"name": "r²SCAN", "program": "dft", "known_error": "In our tests on 74 crystals, 83 quadrupole couplings of various elements lay typically 10% from the measured ones, and within 25% four times in five, though small ones can be far off."}, "notes": ["The gradients are for atoms at rest. Vzz is the tensor's principal value of largest size. A coupling is the size of eQVzz/h, for the isotope's tabulated quadrupole moment Q (Stone, IAEA, INDC(NDS)-0833, 2021). A site's number counts its element's sites in the structure's order."], "caution": "Some of these results are doubtful; see the notes after them.", "structure": {"cell": {"a": 4.352, "b": 4.439, "c": 13.902}, "sites": [["La", "2a", 0, 0, 0], ["La", "2b", 0, 0.5, 0.2522], ["Ge", "2a", 0, 0, 0.5855], ["Si", "2a", 0, 0, 0.4129], ["Si", "2b", 0, 0.5, 0.668], ["Si", "2b", 0, 0.5, 0.8358]], "relaxed_in": "r²SCAN", "starting_structure": "a calculated one from the Open Quantum Materials Database"}, "values": {"sites": {"La1": {"Vzz_1e21_V_per_m2": -1.67, "asymmetry": 0.07, "Vzz_axis": "along c", "isotope": "139La", "quadrupole_coupling_size_MHz": 8.3, "highest_NQR_line_MHz": 1.78}, "La2": {"Vzz_1e21_V_per_m2": -1.3, "asymmetry": 0.67, "Vzz_axis": "along c", "isotope": "139La", "quadrupole_coupling_size_MHz": 6.47, "highest_NQR_line_MHz": 1.32}, "Ge": {"Vzz_1e21_V_per_m2": -9.89, "asymmetry": 0.65, "isotope": "73Ge", "quadrupole_coupling_size_MHz": 46.9, "highest_NQR_line_MHz": 7.54}, "Si1": {"Vzz_1e21_V_per_m2": -3.62, "asymmetry": 0.42}, "Si2": {"Vzz_1e21_V_per_m2": -3.77, "asymmetry": 0.99}, "Si3": {"Vzz_1e21_V_per_m2": -2.97, "asymmetry": 0.87}}}, "ground_state": {"method": "r²SCAN", "program": "dft", "energy_above_hull_meV_per_atom": 15, "magnetic_order": "none"}, "notes_on_the_results": {"notes": ["At Ge, Si1, Si2 and Si3, a coarser mesh of k-points may change the gradient by up to a quarter, or by 0.04 × 10²¹ V/m² where it is small.", "Where the asymmetry is near 1, Vzz's sign and axis say little."]}, "run_times": {"this_property": ["r²SCAN single point with electric field gradients, 2 runs (6 atoms): 13 s (1,536 k-points) and 21 s (3,087 k-points) on 16 vCPUs (AMD EPYC)."]}}